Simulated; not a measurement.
{"formula": "Zr6IrAs2", "space_group": "P-62m", "property": "Bader charges", "method": {"name": "r²SCAN, with Bader's analysis of the density", "program": "our DFT code", "known_error": "In our tests on over 100 crystals, our DFT code's and VASP's mean charges of an element differed by 0.01 e in the median, and by about 0.3 e at most, in perchlorates, where our DFT code's match a calculation with all the electrons."}, "notes": ["Sites are numbered by element in the order of the structure's list, and are given only where an element's atoms differ by 0.05 e or more.", "A Bader charge is not an oxidation state: in a salt it's usually smaller, and in an alloy it also counts how the atoms share the space.", "Our own script averages the atoms' charges, and gives any maximum of the density on a bond between two like atoms of a non-metal or metalloid to those atoms.", "Electrons between the atoms, as in an electride, count as an atom's unless the density has a maximum there.", "The values leave out spin–orbit coupling."], "values": {"mean_charges_e": {"Zr": 1.08, "Ir": -2.69, "As": -1.89}, "charges_of_unlike_sites_e": {"Zr1": 1.02, "Zr2": 1.14}, "mean_basin_volumes_Å3": {"Zr": 17.0, "Ir": 27.5, "As": 25.6}}, "structure": {"cell": {"a": 7.584, "c": 3.624}, "sites": [["Zr", "3f", 0.4137, 0, 0], ["Zr", "3g", 0.7435, 0, 0.5], ["Ir", "1a", 0, 0, 0], ["As", "2d", "1/3", "2/3", 0.5]], "relaxed_in": "r²SCAN", "starting_structure": "a calculated one from the Alexandria database"}, "ground_state": {"method": "r²SCAN", "program": "our DFT code", "energy_above_hull_meV_per_atom": 19, "magnetic_order": "none"}, "run_times": {"this_property": ["Our DFT code, r²SCAN single point with Bader charges (9 atoms, 686 k-points): 30 s on 4 vCPUs (AMD EPYC)."]}}